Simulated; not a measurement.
{"formula": "ScW2Mn9", "space_group": "C2", "property": "Bader charges", "method": {"name": "r²SCAN, with Bader's analysis of the density", "program": "our DFT code", "known_error": "In our tests on over 100 crystals, our DFT code's and VASP's mean charges of an element differed by 0.01 e in the median, and by about 0.3 e at most, in perchlorates, where our DFT code's match a calculation with all the electrons."}, "notes": ["Sites are numbered by element in the order of the structure's list, and are given only where an element's atoms differ by 0.05 e or more.", "A Bader charge is not an oxidation state: in a salt it's usually smaller, and in an alloy it also counts how the atoms share the space.", "Our own script averages the atoms' charges, and gives any maximum of the density on a bond between two like atoms of a non-metal or metalloid to those atoms.", "Electrons between the atoms, as in an electride, count as an atom's unless the density has a maximum there.", "The values leave out spin–orbit coupling.", "The remaining notes are on the crystal's structure and ground state.", "A non-collinear magnetic order, of which none was calculated, may be lower.", "r²SCAN can give a metal moments that are too large, or that the real one lacks, and can choose the wrong order.", "r²SCAN's large moments on Mn made several metals' volumes over 5% too large in our tests."], "structure": {"cell": {"a": 8.603, "b": 4.955, "c": 8.607, "beta": 109.34}, "sites": [["Sc", "2a", 0, 0, 0], ["W", "4c", 0.1482, 0.977, 0.4417], ["Mn", "2b", 0, 0.4928, 0.5], ["Mn", "4c", 0.0858, 0.4588, 0.2567], ["Mn", "4c", 0.1635, 0.2161, 0.7394], ["Mn", "4c", 0.1657, 0.5165, 0.9968], ["Mn", "4c", 0.1684, 0.73, 0.7359]], "relaxed_in": "r²SCAN", "starting_structure": "a calculated one from the Alexandria database"}, "values": {"mean_charges_e": {"Sc": 1.56, "W": -0.08, "Mn": -0.16}, "charges_of_unlike_sites_e": {"Mn1": -0.01, "Mn2": -0.14, "Mn3": -0.12, "Mn4": -0.33, "Mn5": -0.11}, "mean_basin_volumes_Å3": {"Sc": 11.4, "W": 19.0, "Mn": 13.7}}, "ground_state": {"method": "r²SCAN", "program": "our DFT code", "energy_above_hull_meV_per_atom": 161, "magnetic_order": "antiferromagnetic"}, "notes_on_the_results": {"notes": ["The remaining notes are on the crystal's structure and ground state.", "The crystal's relaxation began in space group R-3m with 12 atoms in the primitive cell, and didn't keep that symmetry."]}, "run_times": {"this_property": ["Our DFT code, r²SCAN single point with Bader charges (24 atoms, 392 k-points, spin-polarised): 16 min on 16 vCPUs (Intel Xeon)."]}}